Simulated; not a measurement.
{"formula": "Mo2C", "space_group": "Pbcn", "property": "core-level shift in X-ray photoemission", "of": {"line": "C 1s", "reference": "graphite, in space group 194"}, "method": {"name": "r²SCAN without spin–orbit coupling, with a core electron lifted to the Fermi level on one atom in a supercell of 48 atoms, and the valence electrons relaxed (ΔSCF). Our own script subtracts the reference crystal's result", "program": "VASP 6.6.1", "known_error": "In our tests on 43 lines of metals it missed the measured shifts by 0.3 eV on average, and Pd's and Pt's in intermetallics were about 0.6 too high."}, "notes": ["A positive shift is a higher binding energy than the reference's. The initial-state part is from the level's depth in the ground state, and the screening part is positive where the hole is screened less well than in the reference. Satellites, vibrations and surfaces are left out.", "The level's depth is from the crystal's own cell, and the screening part from two runs of the supercell with the same settings, with the hole and without. There the hole's atom is a species of its own, and the others may have softer PAW files.", "The reference was calculated at its measured structure."], "values": {"binding_energy_from_the_fermi_level_eV": 283.26, "binding_energy_shift_eV": -1.14, "initial_state_part_eV": 0.02, "screening_part_eV": -1.16, "counted_from": "the Fermi level", "reference_counted_from": "the Fermi level"}, "structure": {"cell": {"a": 4.721, "b": 6.053, "c": 5.211}, "sites": [["Mo", "8d", 0.2456, 0.1223, 0.0797], ["C", "4c", 0, 0.3778, 0.25]], "relaxed_in": "r²SCAN", "starting_structure": "a calculated one from the Materials Project"}, "ground_state": {"method": "r²SCAN", "program": "our DFT code", "energy_above_hull_meV_per_atom": 0, "magnetic_order": "none"}, "run_times": {"this_property": ["VASP, r²SCAN ground state with its core levels, 2 runs: 23 s (4 atoms, 7,290 k-points) and 2.0 min (12 atoms, 588 k-points) on 16 vCPUs (AMD EPYC).", "VASP, r²SCAN ΔSCF core-level binding energy from a ground state and a core-hole run, 2 runs: 6.3 min (96 atoms, 48 k-points) and 11 min (48 atoms, 45 k-points) on 16 vCPUs (AMD EPYC).", "Together these used 5.2 vCPU-hours.", "Its runs, timed or not, include those on its reference."]}}